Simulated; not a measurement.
{"formula": "C26H32Cl2MnN4O2", "space_group": "P-1", "property": "magnetic ground state among collinear orders", "method": {"name": "r²SCAN+rVV10", "program": "dft", "known_error": "On insulators without a U in our tests, it told rightly whether a magnet has a net moment or is an antiferromagnet in 124 of 135, missed measured ordered moments by 0.4 μB on average, and gave an order to 9 of 22 that really have none. Its competing phases and elements may have used any of our builds. Put on one zero, their energies agreed within 0.13 meV per atom in nine of ten, but about one magnetic run in fifty ended in another state."}, "notes": ["The moments are spins alone, and a site's is that within a sphere whose radius is about 0.4 of its atom's shortest bond.", "Without a U, the gap in r²SCAN+rVV10 of a compound with moments on an open d shell can be several times too narrow."], "caution": "Some of these results are doubtful; see the notes after them.", "values": {"magnetic_order": "ferromagnetic", "kind_of_order_is_decided_in_this_method": false, "net_moment_μB_per_formula_unit": 5.0, "magnetisation_T": 0.097, "site_moments_μB": {"Mn": 4.21}, "list_of_orders": [{"order": "spins opposed in all of the Mn–Mn pairs at 5.49 Å, none at 9.37 Å and all at 12.37 Å", "energy_meV_per_magnetic_atom": -0.3}, {"order": "spins opposed in all of the Mn–Mn pairs at 5.49 Å, none at 9.37 Å and none at 12.37 Å", "energy_meV_per_magnetic_atom": -0.2}, {"order": "spins opposed in all of the Mn–Mn pairs at 5.49 Å, all at 9.37 Å and none at 12.37 Å", "energy_meV_per_magnetic_atom": -0.1}, {"order": "spins opposed in all of the Mn–Mn pairs at 5.49 Å, all at 9.37 Å and all at 12.37 Å", "energy_meV_per_magnetic_atom": -0.1}, {"order": "parallel spins", "energy_meV_per_magnetic_atom": 0}]}, "structure": {"cell": {"a": 5.495, "b": 9.369, "c": 12.37, "alpha": 105.2, "beta": 91.65, "gamma": 100.6}, "sites": [["N", "2i", 0.1463, 0.7885, 0.0037], ["N", "2i", 0.1829, 0.281, 0.3163], ["H", "2i", -0.0007, 0.2367, 0.3143], ["H", "2i", 0.0422, 0.1041, 0.4495], ["H", "2i", 0.0943, 0.783, 0.081], ["H", "2i", 0.0666, 0.8346, 0.3464], ["H", "2i", 0.0945, 0.6083, 0.46], ["H", "2i", 0.2071, 0.3885, 0.31], ["H", "2i", 0.2334, 0.3969, 0.7042], ["H", "2i", 0.268, 0.1764, 0.1922], ["H", "2i", 0.3355, 0.8148, 0.009], ["H", "2i", 0.304, 0.3799, 0.0118], ["H", "2i", 0.3046, 0.0742, 0.6063], ["H", "2i", 0.3387, 0.8591, 0.2761], ["H", "2i", 0.3905, 0.6469, 0.84], ["H", "2i", 0.3522, 0.5794, 0.6161], ["H", "2i", 0.447, 0.068, 0.1354], ["H", "2i", 0.4631, 0.628, 0.1496], ["Mn", "1a", 0, 0, 0], ["C", "2i", 0.0536, 0.6487, 0.9225], ["C", "2i", 0.1131, 0.4471, 0.765], ["C", "2i", 0.1266, 0.6326, 0.233], ["C", "2i", 0.2024, 0.5871, 0.841], ["C", "2i", 0.1881, 0.4284, 0.0754], ["C", "2i", 0.2326, 0.1658, 0.469], ["C", "2i", 0.2241, 0.7831, 0.3167], ["C", "2i", 0.2762, 0.5671, 0.1525], ["C", "2i", 0.2839, 0.6723, 0.4794], ["C", "2i", 0.327, 0.2647, 0.4066], ["C", "2i", 0.3792, 0.1498, 0.5569], ["C", "2i", 0.3783, 0.7687, 0.4149], ["C", "2i", 0.4276, 0.6561, 0.5678], ["O", "2i", 0.3161, 0.1192, 0.1182], ["Cl", "2i", 0.2588, 0.0409, 0.8401]], "relaxed_in": "r²SCAN+rVV10", "starting_structure": "a measured one from the Crystallography Open Database"}, "ground_state": {"method": "r²SCAN+rVV10", "program": "dft", "energy_above_hull_meV_per_atom": 123}, "notes_on_the_results": {"notes": ["By their coarse meshes of k-points, the list's energies can be several meV off.", "The lowest orders that were compared lie within 1 meV per magnetic atom of each other, so in this method the crystal would order only below about 10 K, if at all, unless other pairs of spins couple more strongly.", "Its volume ends 7% smaller than in the measured structure from which it began. The calculation leaves out thermal and zero-point expansion.", "The magnetic order is undecided, since the lowest states are too close to rank with confidence. One of them has opposed spins and no net moment, and the values are for another.", "No state is clearly lower than this one, of those found from eight collinear starts. The list's distances and energies, per Mn, are from rougher runs with fewer k-points, on the structure relaxed from parallel spins. With the full k-points, and relaxed only where that promised a gain, the best other state lies 0.2 meV per Mn lower. That is so slight that parallel spins are shown by convention. In the rougher runs, an opposed order at −0.1 meV per Mn has a gap in r²SCAN+rVV10 that is 0.11 eV wider than parallel spins'. The list leaves out further states, from 0.0 up.", "Holding a net 1 μB per Mn in place of 5 costs 2.0 eV with no atom moved, so that wasn't relaxed. Holding a net 3 μB per Mn in place of 5 costs 1.7 eV with no atom moved, so that wasn't relaxed."]}}